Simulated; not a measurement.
{"formula": "HfZr3O8", "space_group": "I-42m", "property": "surface energy and band edges", "of": {"face": "(0 0 1)", "terminations": ["2 O, with HfZr at 1.02 Å beneath it as cut", "2 O, with 2 Zr at 1.03 Å beneath it as cut"]}, "method": {"name": "r²SCAN on a slab, with HSE06 for the band edges that are marked so", "program": "dft", "known_error": "In our tests on ten faces, ionisation energies were on average 0.4 eV off in HSE06 and 0.8 in r²SCAN, and up to 1.1 and 1.7 too low (MgO), and seven faces' affinities 0.3 and 0.4 eV off on average, and up to 0.9 and 1.2; the surface energy is untested."}, "notes": ["The band edges are the crystal's own, and leave out the face's states in the gap, which either side may hold.", "The cut breaks 23.2 Zr–O (2.39 to 2.40 Å) and 7.7 Hf–O (2.39 Å) bonds per nm², for the two new faces together.", "The slab's two sides differ, so its energy and stress are their means, and any pair of numbers is in the order of the terminations.", "The slab is bare and stoichiometric. A learned potential (PET-OMat) chose its cut and starting positions, from which r²SCAN relaxed it, with its middle held. A reconstruction may have been missed.", "The values leave out spin–orbit coupling.", "The remaining notes are on the crystal's structure and ground state.", "The gap in r²SCAN is typically 20 to 30% too narrow, by our tests."], "values": {"mean_surface_energy_J_per_m2": 1.42, "ionisation_energy_eV": [8.24, 8.17], "electron_affinity_eV": [3.52, 3.45], "ionisation_energy_hse06_eV": [8.98, 8.93], "electron_affinity_hse06_eV": [3.15, 3.1], "filled_surface_states_above_valence_top_eV": 0.69, "empty_surface_states_below_conduction_bottom_eV": 0.2, "mean_tensile_surface_stress_averaged_over_directions_N_per_m": 2.3, "outer_atoms_move_out_from_slab_middle_A": [{"O": -0.06}, {"O": -0.06}]}, "structure": {"cell": {"a": 5.084, "c": 10.444}, "sites": [["Hf", "2a", 0, 0, 0], ["Zr", "2b", 0, 0, 0.5], ["Zr", "4d", 0, 0.5, 0.25], ["O", "8i", 0.2487, 0.2487, 0.098], ["O", "8i", 0.2501, 0.2501, 0.8487]], "relaxed_in": "r²SCAN", "starting_structure": "an ordered model of a disordered alloy, made by putting other elements into a structure from the Materials Project or the Crystallography Open Database and relaxing it with the learned potential PET-OMat", "slab": {"atoms": 36, "thickness_A": 15.7, "surface_cell": {"a": 5.08, "b": 5.08, "gamma": 90.0}}}, "ground_state": {"method": "r²SCAN", "program": "dft", "energy_above_hull_meV_per_atom": 32, "magnetic_order": "none"}, "run_times": {"this_property": ["The learned potential PET-OMat, first guess at the structure, which DFT may not use (12 atoms): 11 s on 4 vCPUs (Intel Xeon).", "The learned potential PET-OMat, screening and relaxations of candidate slabs, 3 runs (at most 128 atoms): from 95 s (1 face) to 3.9 min (12 faces) on 16 vCPUs, summing to 7.1 min.", "r²SCAN single point, 8 runs: from 9 s (12 atoms, 80 k-points) to 46 s (48 atoms, 4 k-points, cell with vacuum) on 4 vCPUs, summing to 2.8 min.", "r²SCAN single point, 9 runs (cell with vacuum): from 13 s (36 atoms, 16 k-points) to 60 s (72 atoms, 12 k-points) on 16 vCPUs, summing to 4.7 min.", "r²SCAN relaxation in a fixed cell, 7 runs (cell with vacuum): from 12 s (24 atoms, 16 k-points, 5 steps) to 70 s (60 atoms, 12 k-points, 10 steps) on 16 vCPUs (AMD EPYC), summing to 4.4 min.", "r²SCAN relaxation in a fixed cell (36 atoms, 12 k-points, cell with vacuum, 6 steps): 1.8 min on 4 vCPUs (Intel Xeon Platinum 8488C).", "r²SCAN single point with band energies, 4 runs (cell with vacuum): from 20 s (36 atoms, 16 k-points, bands at 24 k-points) to 70 s (60 atoms, 16 k-points, bands at 29 k-points) on 16 vCPUs (AMD EPYC), summing to 3.6 min.", "r²SCAN single point with band energies (12 atoms, 75 k-points, bands at 1 k-point): 7 s on 4 vCPUs (AMD EPYC).", "HSE06 single point with band energies (12 atoms, 75 k-points, bands at 5 k-points): 20 s on 16 vCPUs (AMD EPYC).", "HSE06 single point, 2 runs (cell with vacuum): 69 s (24 atoms, 9 k-points) and 5.5 min (48 atoms, 4 k-points) on 16 vCPUs (AMD EPYC).", "Together these used 7.5 vCPU-hours.", "These runs were for 4 cuts of its faces together."]}}